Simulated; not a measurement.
{"formula": "Ba3Te2Se", "space_group": "Immm", "property": "Bader charges", "method": {"name": "r²SCAN+rVV10, with Bader's analysis of the density", "program": "our DFT code", "known_error": "In our tests on over 100 crystals, our DFT code's and VASP's mean charges of an element differed by 0.01 e in the median, and by about 0.3 e at most, in perchlorates, where our DFT code's match a calculation with all the electrons."}, "notes": ["A Bader charge is not an oxidation state: in a salt it's usually smaller, and in an alloy it also counts how the atoms share the space.", "Our own script averages the atoms' charges, and gives any maximum of the density on a bond between two like atoms of a non-metal or metalloid to those atoms.", "The values leave out spin–orbit coupling.", "The remaining notes are on the crystal's structure and ground state.", "The gap in r²SCAN+rVV10 is typically 20 to 30% too narrow, by our tests.", "With spin–orbit coupling a gap in r²SCAN+rVV10 is usually too narrow, so it needn't be nearer the real one than the gap without."], "caution": "The crystal's structure or ground state is in some doubt; see the notes after the results.", "structure": {"cell": {"a": 4.851, "b": 6.9, "c": 14.613}, "sites": [["Ba", "2a", 0, 0, 0], ["Ba", "4i", 0, 0, 0.3431], ["Te", "4j", 0.5, 0, 0.1692], ["Se", "2d", 0.5, 0, 0.5]], "relaxed_in": "r²SCAN+rVV10", "starting_structure": "a calculated one from the Alexandria database"}, "values": {"mean_charges_e": {"Ba": 1.42, "Te": -1.4, "Se": -1.46}, "mean_basin_volumes_Å3": {"Ba": 29.4, "Te": 54.9, "Se": 46.5}}, "ground_state": {"method": "r²SCAN+rVV10", "program": "our DFT code", "energy_above_hull_meV_per_atom": 17, "magnetic_order": "none"}, "notes_on_the_results": {"notes": ["The remaining notes are on the crystal's structure and ground state.", "Another structure of this formula, one from OQMD in space group P-3m1, lies 5 meV per atom below the crystal."]}, "run_times": {"this_property": ["Our DFT code, r²SCAN+rVV10 single point with Bader charges (6 atoms, 160 k-points): 20 s on 4 vCPUs (AMD EPYC)."]}}